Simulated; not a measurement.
{"material": "amorphous Ge₀.₇Si₀.₃O₂ on 4H-SiC", "family": "amorphous insulators on GaN and silicon carbide", "design": {"channel": "4H-SiC", "host": "Ge", "guest": "Si", "share": 0.3, "nitrogen": 0}, "what": "one periodic stack of amorphous Ge₀.₇Si₀.₃O₂ and 4H-SiC(0001), with two interfaces", "formula": "C120Ge25H24O84Si131", "method": "Quenched from the melt with the learned potential PET-MAD, and partly relaxed in r²SCAN with the channel's inner planes held. The barriers use this stack's line-up, HSE06 edges for the channel, and dielectric-dependent PBE0 edges for the vibrating glass. The channel is two mirrored halves, whose backs are capped with hydrogen and face each other across a gap.", "check_against_measurements": {"summary": "Barriers for holes were compared with 18 photoemission values from three groups, mostly of simple oxides on GaN. A change of insulator within one group's values was 0.63 eV off, against 1.03 eV for predicting no change, but among the metal oxides alone it was hardly better than predicting no change. Barriers for electrons failed the same check (1.6 eV off, no better than no change), and oxynitrides, the interface's own dipole and the other properties are unchecked.", "properties": {"barrier for holes": {"bar": "missed, with an error in a change of 0.63 eV, where 0.5 was allowed and predicting no change gives 1.03", "least_change_taken_as_resolved": "0.65 eV"}}, "failed": {"barrier for electrons": "an error in a change of 1.63 eV, against a bar of 0.50 and 1.60 for predicting no change"}}, "known_limit": "Against 12 measured cases on GaN and SiC, ten of this method's conduction edges were within about 0.8 eV, as often high as low. MgO's was about 3 eV too low, and that of an oxide of Al and Ti 1.5 eV too high. So a change in the barrier for electrons between insulators was no better than predicting none.", "caveats": ["By our own rule, a cell is partly crystallised if its cations' strongest Bragg peak is over half a perfect crystal's. Glassy ones have 0.15 to 0.4 of it, and some lie between.", "The hybrid's gaps of these glasses can miss those of real films by about 2 eV either way. Silica's is 9.9 eV against a measured 8.9 (Afanas'ev and Stesmans, 2000), and MgO's barriers on GaN are 2.3 eV for holes and 0.1 for electrons, against a measured 1.2 and 2.8 (Supardan and colleagues, 2019)."], "quench_ps": 13.8, "partly_crystallised": false, "strongest_bragg_peak_of_the_cations": 0.21, "barriers_ev": {"electrons": 0.088, "holes": 4.221}, "r2scan_gap_at_one_k_point_ev": 0.498, "largest_force_left_ev_angstrom": 0.052, "structure_from_learned_potential": {"lattice_angstrom": [[9.228, 5.328, 0.0], [-9.228, 5.328, 0.0], [0.0, 0.0, 46.963]], "sites_fractional": [["Si", 0.003, 0.4995, 0.5841], ["Si", 0.1596, 0.8384, 0.5855], ["Si", 0.9973, 0.0015, 0.581], ["Si", 0.165, 0.3266, 0.5854], ["Si", 0.3271, 0.6716, 0.5857], ["Si", 0.3334, 0.1678, 0.5836], ["Si", 0.5018, 0.4998, 0.5855], ["Si", 0.6645, 0.8328, 0.586], ["Si", 0.5025, 0.0048, 0.5846], ["Si", 0.6684, 0.3342, 0.5833], ["Si", 0.8377, 0.6744, 0.5856], ["Si", 0.8324, 0.1663, 0.5821], ["C", 0.1637, 0.6707, 0.5707], ["C", 0.3331, 0.9999, 0.5714], ["C", 0.1676, 0.1671, 0.5692], ["C", 0.3319, 0.5016, 0.5732], ["C", 0.498, 0.834, 0.5721], ["C", 0.5011, 0.3348, 0.5705], ["C", 0.6666, 0.6676, 0.5717], ["C", 0.8281, 0.998, 0.5697], ["C", 0.6664, 0.1679, 0.5688], ["C", 0.8357, 0.5035, 0.5718], ["C", 0.9981, 0.8355, 0.569], ["C", 0.0019, 0.3325, 0.5704], ["Si", 0.1662, 0.6678, 0.5305], ["Si", 0.3331, 0.9996, 0.5307], ["Si", 0.1671, 0.1671, 0.5297], ["Si", 0.333, 0.5004, 0.5313], ["Si", 0.4995, 0.8332, 0.5309], ["Si", 0.5003, 0.3337, 0.5303], ["Si", 0.6667, 0.667, 0.5309], ["Si", 0.8315, 0.9989, 0.5298], ["Si", 0.6662, 0.1667, 0.5295], ["Si", 0.834, 0.5011, 0.5307], ["Si", 0.9997, 0.8331, 0.5297], ["Si", 0.0008, 0.3333, 0.5302], ["C", 0.1667, 0.5, 0.5166], ["C", 0.3333, 0.8333, 0.5166], ["C", 0.1667, 1.0, 0.5166], ["C", 0.3333, 0.3333, 0.5166], ["C", 0.5, 0.6667, 0.5166], ["C", 0.5, 0.1667, 0.5166], ["C", 0.6667, 0.5, 0.5166], ["C", 0.8333, 0.8333, 0.5166], ["C", 0.6667, 1.0, 0.5166], ["C", 0.8333, 0.3333, 0.5166], ["C", 0.0, 0.6667, 0.5166], ["C", 0.0, 0.1667, 0.5166], ["Si", 0.1667, 0.5, 0.4763], ["Si", 0.3333, 0.8333, 0.4763], ["Si", 0.1667, 1.0, 0.4763], ["Si", 0.3333, 0.3333, 0.4763], ["Si", 0.5, 0.6667, 0.4763], ["Si", 0.5, 0.1667, 0.4763], ["Si", 0.6667, 0.5, 0.4763], ["Si", 0.8333, 0.8333, 0.4763], ["Si", 0.6667, 1.0, 0.4763], ["Si", 0.8333, 0.3333, 0.4763], ["Si", 0.0, 0.6667, 0.4763], ["Si", 0.0, 0.1667, 0.4763], ["C", 0.1667, 0.6667, 0.4629], ["C", 0.3333, 0.0, 0.4629], ["C", 0.1667, 0.1667, 0.4629], ["C", 0.3333, 0.5, 0.4629], ["C", 0.5, 0.8333, 0.4629], ["C", 0.5, 0.3333, 0.4629], ["C", 0.6667, 0.6667, 0.4629], ["C", 0.8333, 0.0, 0.4629], ["C", 0.6667, 0.1667, 0.4629], ["C", 0.8333, 0.5, 0.4629], ["C", 0.0, 0.8333, 0.4629], ["C", 0.0, 0.3333, 0.4629], ["Si", 0.1667, 0.6667, 0.4227], ["Si", 0.3333, 0.0, 0.4227], ["Si", 0.1667, 0.1667, 0.4227], ["Si", 0.3333, 0.5, 0.4227], ["Si", 0.5, 0.8333, 0.4227], ["Si", 0.5, 0.3333, 0.4227], ["Si", 0.6667, 0.6667, 0.4227], ["Si", 0.8333, 0.0, 0.4227], ["Si", 0.6667, 0.1667, 0.4227], ["Si", 0.8333, 0.5, 0.4227], ["Si", 0.0, 0.8333, 0.4227], ["Si", 0.0, 0.3333, 0.4227], ["C", 1.0, 0.5, 0.4094], ["C", 0.1667, 0.8333, 0.4094], ["C", 0.0, 0.0, 0.4094], ["C", 0.1667, 0.3333, 0.4094], ["C", 0.3333, 0.6667, 0.4094], ["C", 0.3333, 0.1667, 0.4094], ["C", 0.5, 0.5, 0.4094], ["C", 0.6667, 0.8333, 0.4094], ["C", 0.5, 1.0, 0.4094], ["C", 0.6667, 0.3333, 0.4094], ["C", 0.8333, 0.6667, 0.4094], ["C", 0.8333, 0.1667, 0.4094], ["Si", 1.0, 0.5, 0.3691], ["Si", 0.1667, 0.8333, 0.3691], ["Si", 0.0, 0.0, 0.3691], ["Si", 0.1667, 0.3333, 0.3691], ["Si", 0.3333, 0.6667, 0.3691], ["Si", 0.3333, 0.1667, 0.3691], ["Si", 0.5, 0.5, 0.3691], ["Si", 0.6667, 0.8333, 0.3691], ["Si", 0.5, 1.0, 0.3691], ["Si", 0.6667, 0.3333, 0.3691], ["Si", 0.8333, 0.6667, 0.3691], ["Si", 0.8333, 0.1667, 0.3691], ["C", 0.1667, 0.6667, 0.3556], ["C", 0.3333, 0.0, 0.3556], ["C", 0.1667, 0.1667, 0.3556], ["C", 0.3333, 0.5, 0.3556], ["C", 0.5, 0.8333, 0.3556], ["C", 0.5, 0.3333, 0.3556], ["C", 0.6667, 0.6667, 0.3556], ["C", 0.8333, 0.0, 0.3556], ["C", 0.6667, 0.1667, 0.3556], ["C", 0.8333, 0.5, 0.3556], ["C", 0.0, 0.8333, 0.3556], ["C", 0.0, 0.3333, 0.3556], ["H", 0.1667, 0.6667, 0.3329], ["H", 0.3333, 0.0, 0.3329], ["H", 0.1667, 0.1667, 0.3329], ["H", 0.3333, 0.5, 0.3329], ["H", 0.5, 0.8333, 0.3329], ["H", 0.5, 0.3333, 0.3329], ["H", 0.6667, 0.6667, 0.3329], ["H", 0.8333, 0.0, 0.3329], ["H", 0.6667, 0.1667, 0.3329], ["H", 0.8333, 0.5, 0.3329], ["H", 0.0, 0.8333, 0.3329], ["H", 0.0, 0.3333, 0.3329], ["Si", 0.998, 0.4991, 0.0021], ["Si", 0.1634, 0.8296, 0.9994], ["Si", 0.0031, 0.0041, 0.0003], ["Si", 0.1678, 0.3352, 0.001], ["Si", 0.3316, 0.6721, 0.998], ["Si", 0.3317, 0.1687, 0.0006], ["Si", 0.5042, 0.5062, 0.9997], ["Si", 0.668, 0.8335, 0.0002], ["Si", 0.504, 0.0098, 0.9975], ["Si", 0.6689, 0.3369, 0.0022], ["Si", 0.8321, 0.6688, 0.0013], ["Si", 0.8352, 0.1697, 0.0022], ["C", 0.1659, 0.6662, 0.0135], ["C", 0.3331, 0.0, 0.0119], ["C", 0.1674, 0.1692, 0.0148], ["C", 0.3354, 0.5057, 0.0119], ["C", 0.5007, 0.8388, 0.0111], ["C", 0.5003, 0.3362, 0.0129], ["C", 0.6669, 0.6689, 0.015], ["C", 0.8342, 0.0013, 0.013], ["C", 0.6666, 0.1683, 0.0143], ["C", 0.8343, 0.5037, 0.0148], ["C", 0.0009, 0.8357, 0.0131], ["C", 0.0022, 0.3352, 0.0148], ["Si", 0.1669, 0.6666, 0.0536], ["Si", 0.3335, 0.9997, 0.0529], ["Si", 0.1666, 0.1669, 0.0541], ["Si", 0.334, 0.5016, 0.053], ["Si", 0.4999, 0.8345, 0.0526], ["Si", 0.4999, 0.3341, 0.0535], ["Si", 0.6664, 0.6669, 0.0542], ["Si", 0.8334, 0.9999, 0.0536], ["Si", 0.6658, 0.1661, 0.054], ["Si", 0.8335, 0.5008, 0.0544], ["Si", 0.0004, 0.8339, 0.0535], ["Si", 0.0006, 0.3337, 0.0543], ["C", 0.1667, 0.5, 0.0669], ["C", 0.3333, 0.8333, 0.0669], ["C", 0.1667, 1.0, 0.0669], ["C", 0.3333, 0.3333, 0.0669], ["C", 0.5, 0.6667, 0.0669], ["C", 0.5, 0.1667, 0.0669], ["C", 0.6667, 0.5, 0.0669], ["C", 0.8333, 0.8333, 0.0669], ["C", 0.6667, 1.0, 0.0669], ["C", 0.8333, 0.3333, 0.0669], ["C", 0.0, 0.6667, 0.0669], ["C", 0.0, 0.1667, 0.0669], ["Si", 0.1667, 0.5, 0.1072], ["Si", 0.3333, 0.8333, 0.1072], ["Si", 0.1667, 1.0, 0.1072], ["Si", 0.3333, 0.3333, 0.1072], ["Si", 0.5, 0.6667, 0.1072], ["Si", 0.5, 0.1667, 0.1072], ["Si", 0.6667, 0.5, 0.1072], ["Si", 0.8333, 0.8333, 0.1072], ["Si", 0.6667, 1.0, 0.1072], ["Si", 0.8333, 0.3333, 0.1072], ["Si", 0.0, 0.6667, 0.1072], ["Si", 0.0, 0.1667, 0.1072], ["C", 0.1667, 0.6667, 0.1207], ["C", 0.3333, 0.0, 0.1207], ["C", 0.1667, 0.1667, 0.1207], ["C", 0.3333, 0.5, 0.1207], ["C", 0.5, 0.8333, 0.1207], ["C", 0.5, 0.3333, 0.1207], ["C", 0.6667, 0.6667, 0.1207], ["C", 0.8333, 0.0, 0.1207], ["C", 0.6667, 0.1667, 0.1207], ["C", 0.8333, 0.5, 0.1207], ["C", 0.0, 0.8333, 0.1207], ["C", 0.0, 0.3333, 0.1207], ["Si", 0.1667, 0.6667, 0.1609], ["Si", 0.3333, 0.0, 0.1609], ["Si", 0.1667, 0.1667, 0.1609], ["Si", 0.3333, 0.5, 0.1609], ["Si", 0.5, 0.8333, 0.1609], ["Si", 0.5, 0.3333, 0.1609], ["Si", 0.6667, 0.6667, 0.1609], ["Si", 0.8333, 0.0, 0.1609], ["Si", 0.6667, 0.1667, 0.1609], ["Si", 0.8333, 0.5, 0.1609], ["Si", 0.0, 0.8333, 0.1609], ["Si", 0.0, 0.3333, 0.1609], ["C", 1.0, 0.5, 0.1741], ["C", 0.1667, 0.8333, 0.1741], ["C", 0.0, 0.0, 0.1741], ["C", 0.1667, 0.3333, 0.1741], ["C", 0.3333, 0.6667, 0.1741], ["C", 0.3333, 0.1667, 0.1741], ["C", 0.5, 0.5, 0.1741], ["C", 0.6667, 0.8333, 0.1741], ["C", 0.5, 1.0, 0.1741], ["C", 0.6667, 0.3333, 0.1741], ["C", 0.8333, 0.6667, 0.1741], ["C", 0.8333, 0.1667, 0.1741], ["Si", 1.0, 0.5, 0.2145], ["Si", 0.1667, 0.8333, 0.2145], ["Si", 0.0, 0.0, 0.2145], ["Si", 0.1667, 0.3333, 0.2145], ["Si", 0.3333, 0.6667, 0.2145], ["Si", 0.3333, 0.1667, 0.2145], ["Si", 0.5, 0.5, 0.2145], ["Si", 0.6667, 0.8333, 0.2145], ["Si", 0.5, 1.0, 0.2145], ["Si", 0.6667, 0.3333, 0.2145], ["Si", 0.8333, 0.6667, 0.2145], ["Si", 0.8333, 0.1667, 0.2145], ["C", 0.1667, 0.6667, 0.2279], ["C", 0.3333, 0.0, 0.2279], ["C", 0.1667, 0.1667, 0.2279], ["C", 0.3333, 0.5, 0.2279], ["C", 0.5, 0.8333, 0.2279], ["C", 0.5, 0.3333, 0.2279], ["C", 0.6667, 0.6667, 0.2279], ["C", 0.8333, 0.0, 0.2279], ["C", 0.6667, 0.1667, 0.2279], ["C", 0.8333, 0.5, 0.2279], ["C", 0.0, 0.8333, 0.2279], ["C", 0.0, 0.3333, 0.2279], ["H", 0.1667, 0.6667, 0.2507], ["H", 0.3333, 0.0, 0.2507], ["H", 0.1667, 0.1667, 0.2507], ["H", 0.3333, 0.5, 0.2507], ["H", 0.5, 0.8333, 0.2507], ["H", 0.5, 0.3333, 0.2507], ["H", 0.6667, 0.6667, 0.2507], ["H", 0.8333, 0.0, 0.2507], ["H", 0.6667, 0.1667, 0.2507], ["H", 0.8333, 0.5, 0.2507], ["H", 0.0, 0.8333, 0.2507], ["H", 0.0, 0.3333, 0.2507], ["O", 0.1665, 0.3243, 0.9661], ["Ge", 0.795, 0.6567, 0.8926], ["O", 0.8718, 0.0302, 0.7659], ["O", 0.613, 0.4148, 0.6729], ["O", 0.3344, 0.1746, 0.6181], ["O", 0.3259, 0.3237, 0.6662], ["O", 0.7893, 0.1998, 0.8637], ["O", 0.6745, 0.8149, 0.9657], ["O", 0.7682, 0.2756, 0.9233], ["O", 0.3519, 0.4868, 0.8294], ["O", 0.7979, 0.0998, 0.7186], ["O", 0.9778, 0.6976, 0.8198], ["Si", 0.1046, 0.4607, 0.8954], ["Ge", 0.142, 0.836, 0.8873], ["O", 0.2723, 0.8425, 0.8056], ["O", 0.0244, 0.2971, 0.7512], ["O", 0.2734, 0.8638, 0.9139], ["O", 0.9734, 0.7363, 0.9047], ["Ge", 0.6757, 0.0823, 0.6921], ["Ge", 0.0036, 0.408, 0.8322], ["O", 0.6022, 0.0937, 0.8149], ["Ge", 0.6517, 0.3482, 0.7029], ["O", 0.6768, 0.3177, 0.618], ["Si", 0.5607, 0.3957, 0.7669], ["O", 0.51, 0.0325, 0.9621], ["O", 0.1481, 0.1293, 0.7466], ["Ge", 0.8661, 0.5546, 0.7968], ["Ge", 0.5863, 0.1244, 0.7782], ["Ge", 0.9996, 0.5833, 0.694], ["O", 0.2718, 0.5162, 0.8876], ["O", 0.6556, 0.8326, 0.6207], ["O", 0.9654, 0.2516, 0.8144], ["Ge", 0.0464, 0.7467, 0.7468], ["O", 0.9908, 0.8559, 0.764], ["O", 0.3029, 0.6844, 0.6205], ["O", 0.137, 0.9859, 0.8746], ["O", 0.2946, 0.445, 0.7192], ["O", 0.9751, 0.477, 0.9671], ["O", 0.8547, 0.7007, 0.6199], ["Si", 0.6902, 0.7787, 0.842], ["O", 0.8135, 0.6665, 0.9667], ["O", 0.5802, 0.1598, 0.7106], ["O", 0.1246, 0.028, 0.6605], ["O", 0.5517, 0.2576, 0.8541], ["Ge", 0.4513, 0.5789, 0.7981], ["O", 0.1251, 0.5466, 0.7104], ["O", 0.4848, 0.2015, 0.9132], ["O", 0.184, 0.7637, 0.8583], ["O", 0.0796, 0.6575, 0.6612], ["O", 0.6896, 0.4999, 0.7899], ["Ge", 0.17, 0.1747, 0.9507], ["Ge", 0.1451, 0.2732, 0.7289], ["O", 0.8374, 0.1922, 0.9676], ["Ge", 0.5739, 0.1173, 0.9284], ["O", 0.5085, 0.9507, 0.7651], ["O", 0.7639, 0.2199, 0.7664], ["Ge", 0.6837, 0.2297, 0.8392], ["Ge", 0.2125, 0.7251, 0.9401], ["O", 0.6091, 0.4157, 0.7342], ["O", 0.0242, 0.4929, 0.6186], ["O", 0.9923, 0.0079, 0.6153], ["Si", 0.1574, 0.5917, 0.64], ["Si", 0.0187, 0.0185, 0.7684], ["O", 0.84, 0.4234, 0.7022], ["Ge", 0.4973, 0.466, 0.6566], ["O", 0.5306, 0.531, 0.965], ["Ge", 0.5548, 0.3389, 0.8865], ["O", 0.5142, 0.4935, 0.6199], ["Ge", 0.9715, 0.0987, 0.8268], ["Ge", 0.2105, 0.1897, 0.6409], ["O", 0.6917, 0.3384, 0.9677], ["Ge", 0.9921, 0.8733, 0.6381], ["Si", 0.143, 0.7245, 0.8251], ["O", 0.4432, 0.4453, 0.7753], ["O", 0.0058, 0.2956, 0.9078], ["O", 0.8178, 0.1655, 0.6167], ["O", 0.1307, 0.5688, 0.8166], ["O", 0.5472, 0.7254, 0.8631], ["O", 0.8518, 0.8423, 0.6647], ["O", 0.639, 0.0205, 0.9095], ["O", 0.5443, 0.6367, 0.6703], ["O", 0.5309, 0.0328, 0.6194], ["O", 0.146, 0.8027, 0.965], ["Ge", 0.823, 0.1497, 0.8979], ["O", 0.2306, 0.805, 0.7474], ["O", 0.3677, 0.6581, 0.7797], ["Si", 0.8596, 0.1624, 0.7497], ["O", 0.3206, 0.6838, 0.9629], ["O", 0.1918, 0.1849, 0.9147], ["O", 0.1391, 0.8495, 0.6197], ["O", 0.7156, 0.1991, 0.6633], ["O", 0.803, 0.9522, 0.8381], ["O", 0.0644, 0.0545, 0.8024], ["Si", 0.682, 0.1762, 0.6298], ["Si", 0.677, 0.6741, 0.9521], ["O", 0.1061, 0.5714, 0.9194], ["O", 0.0185, 0.4642, 0.8673], ["O", 0.2148, 0.511, 0.6616], ["O", 0.0179, 0.0206, 0.9655], ["O", 0.6189, 0.911, 0.6781], ["O", 0.1605, 0.3009, 0.62], ["O", 0.626, 0.7061, 0.8111], ["O", 0.7336, 0.4709, 0.8942], ["O", 0.9879, 0.7213, 0.7122], ["O", 0.964, 0.5799, 0.7662], ["Ge", 0.0661, 0.0916, 0.8877], ["O", 0.072, 0.2746, 0.6948], ["Si", 0.833, 0.3332, 0.9549], ["Si", 0.1859, 0.4526, 0.6937], ["Ge", 0.3412, 0.8043, 0.7743], ["O", 0.3211, 0.1741, 0.966], ["O", 0.6914, 0.6853, 0.9182], ["O", 0.7803, 0.7123, 0.8586], ["O", 0.5015, 0.2281, 0.7772], ["Ge", 0.4095, 0.5404, 0.8645], ["O", 0.457, 0.4272, 0.8832], ["Ge", 0.6772, 0.8078, 0.6571], ["O", 0.0795, 0.189, 0.8569], ["O", 0.8851, 0.0199, 0.8992], ["O", 0.8317, 0.4012, 0.8227]]}, "structure_after_r2scan": {"lattice_angstrom": [[9.228, 5.328, 0.0], [-9.228, 5.328, 0.0], [0.0, 0.0, 46.963]], "sites_fractional": [["Si", 0.003, 0.4973, 0.5835], ["Si", 0.1599, 0.8353, 0.5847], ["Si", 0.9983, 0.0001, 0.5804], ["Si", 0.1648, 0.3244, 0.5845], ["Si", 0.3276, 0.6685, 0.5851], ["Si", 0.3334, 0.1656, 0.5827], ["Si", 0.5023, 0.4972, 0.5848], ["Si", 0.6646, 0.8304, 0.5852], ["Si", 0.5022, 0.0024, 0.5838], ["Si", 0.6682, 0.332, 0.5828], ["Si", 0.8374, 0.6721, 0.5847], ["Si", 0.8327, 0.1649, 0.5815], ["C", 0.1643, 0.6685, 0.5705], ["C", 0.333, 0.9978, 0.5711], ["C", 0.1677, 0.1653, 0.5686], ["C", 0.3325, 0.4996, 0.5729], ["C", 0.4981, 0.832, 0.5718], ["C", 0.5013, 0.3327, 0.5701], ["C", 0.6664, 0.6655, 0.5713], ["C", 0.8289, 0.9967, 0.5696], ["C", 0.6665, 0.1663, 0.5685], ["C", 0.8356, 0.5015, 0.5716], ["C", 0.9985, 0.8338, 0.5686], ["C", 0.0017, 0.3309, 0.57], ["Si", 0.1662, 0.6674, 0.5304], ["Si", 0.333, 0.9991, 0.5305], ["Si", 0.1671, 0.1667, 0.5294], ["Si", 0.3331, 0.5, 0.5311], ["Si", 0.4995, 0.8328, 0.5308], ["Si", 0.5004, 0.3333, 0.5301], ["Si", 0.6667, 0.6666, 0.5307], ["Si", 0.8316, 0.9987, 0.5297], ["Si", 0.6662, 0.1664, 0.5294], ["Si", 0.8339, 0.5007, 0.5306], ["Si", 0.9998, 0.8329, 0.5295], ["Si", 0.0007, 0.3329, 0.53], ["C", 0.1667, 0.5, 0.5166], ["C", 0.3333, 0.8333, 0.5166], ["C", 0.1667, 1.0, 0.5166], ["C", 0.3333, 0.3333, 0.5166], ["C", 0.5, 0.6667, 0.5166], ["C", 0.5, 0.1667, 0.5166], ["C", 0.6667, 0.5, 0.5166], ["C", 0.8333, 0.8333, 0.5166], ["C", 0.6667, 1.0, 0.5166], ["C", 0.8333, 0.3333, 0.5166], ["C", 0.0, 0.6667, 0.5166], ["C", 0.0, 0.1667, 0.5166], ["Si", 0.1667, 0.5, 0.4763], ["Si", 0.3333, 0.8333, 0.4763], ["Si", 0.1667, 1.0, 0.4763], ["Si", 0.3333, 0.3333, 0.4763], ["Si", 0.5, 0.6667, 0.4763], ["Si", 0.5, 0.1667, 0.4763], ["Si", 0.6667, 0.5, 0.4763], ["Si", 0.8333, 0.8333, 0.4763], ["Si", 0.6667, 1.0, 0.4763], ["Si", 0.8333, 0.3333, 0.4763], ["Si", 0.0, 0.6667, 0.4763], ["Si", 0.0, 0.1667, 0.4763], ["C", 0.1667, 0.6667, 0.4629], ["C", 0.3333, 0.0, 0.4629], ["C", 0.1667, 0.1667, 0.4629], ["C", 0.3333, 0.5, 0.4629], ["C", 0.5, 0.8333, 0.4629], ["C", 0.5, 0.3333, 0.4629], ["C", 0.6667, 0.6667, 0.4629], ["C", 0.8333, 0.0, 0.4629], ["C", 0.6667, 0.1667, 0.4629], ["C", 0.8333, 0.5, 0.4629], ["C", 0.0, 0.8333, 0.4629], ["C", 0.0, 0.3333, 0.4629], ["Si", 0.1667, 0.6667, 0.4227], ["Si", 0.3333, 0.0, 0.4227], ["Si", 0.1667, 0.1667, 0.4227], ["Si", 0.3333, 0.5, 0.4227], ["Si", 0.5, 0.8333, 0.4227], ["Si", 0.5, 0.3333, 0.4227], ["Si", 0.6667, 0.6667, 0.4227], ["Si", 0.8333, 0.0, 0.4227], ["Si", 0.6667, 0.1667, 0.4227], ["Si", 0.8333, 0.5, 0.4227], ["Si", 0.0, 0.8333, 0.4227], ["Si", 0.0, 0.3333, 0.4227], ["C", 1.0, 0.5, 0.4094], ["C", 0.1667, 0.8333, 0.4094], ["C", 0.0, 0.0, 0.4094], ["C", 0.1667, 0.3333, 0.4094], ["C", 0.3333, 0.6667, 0.4094], ["C", 0.3333, 0.1667, 0.4094], ["C", 0.5, 0.5, 0.4094], ["C", 0.6667, 0.8333, 0.4094], ["C", 0.5, 1.0, 0.4094], ["C", 0.6667, 0.3333, 0.4094], ["C", 0.8333, 0.6667, 0.4094], ["C", 0.8333, 0.1667, 0.4094], ["Si", 1.0, 0.5, 0.3691], ["Si", 0.1667, 0.8333, 0.3691], ["Si", 0.0, 0.0, 0.3691], ["Si", 0.1667, 0.3333, 0.3691], ["Si", 0.3333, 0.6667, 0.3691], ["Si", 0.3333, 0.1667, 0.3691], ["Si", 0.5, 0.5, 0.3691], ["Si", 0.6667, 0.8333, 0.3691], ["Si", 0.5, 1.0, 0.3691], ["Si", 0.6667, 0.3333, 0.3691], ["Si", 0.8333, 0.6667, 0.3691], ["Si", 0.8333, 0.1667, 0.3691], ["C", 0.1667, 0.6667, 0.3556], ["C", 0.3333, 0.0, 0.3556], ["C", 0.1667, 0.1667, 0.3556], ["C", 0.3333, 0.5, 0.3556], ["C", 0.5, 0.8333, 0.3556], ["C", 0.5, 0.3333, 0.3556], ["C", 0.6667, 0.6667, 0.3556], ["C", 0.8333, 0.0, 0.3556], ["C", 0.6667, 0.1667, 0.3556], ["C", 0.8333, 0.5, 0.3556], ["C", 0.0, 0.8333, 0.3556], ["C", 0.0, 0.3333, 0.3556], ["H", 0.1667, 0.6667, 0.3329], ["H", 0.3333, 0.0, 0.3329], ["H", 0.1667, 0.1667, 0.3329], ["H", 0.3333, 0.5, 0.3329], ["H", 0.5, 0.8333, 0.3329], ["H", 0.5, 0.3333, 0.3329], ["H", 0.6667, 0.6667, 0.3329], ["H", 0.8333, 0.0, 0.3329], ["H", 0.6667, 0.1667, 0.3329], ["H", 0.8333, 0.5, 0.3329], ["H", 0.0, 0.8333, 0.3329], ["H", 0.0, 0.3333, 0.3329], ["Si", 0.997, 0.4967, 0.0016], ["Si", 0.1625, 0.8269, 0.9991], ["Si", 0.0023, 0.0017, 1.0], ["Si", 0.1674, 0.3333, 0.0005], ["Si", 0.3316, 0.669, 0.9982], ["Si", 0.3323, 0.1667, 0.0003], ["Si", 0.5034, 0.5038, 0.9995], ["Si", 0.6673, 0.8316, 0.9999], ["Si", 0.5029, 0.0057, 0.9979], ["Si", 0.6682, 0.3344, 0.0016], ["Si", 0.8318, 0.667, 0.001], ["Si", 0.8346, 0.167, 0.0021], ["C", 0.1653, 0.6639, 0.0132], ["C", 0.3324, 0.9978, 0.0116], ["C", 0.1672, 0.1673, 0.0143], ["C", 0.3348, 0.5031, 0.0118], ["C", 0.5004, 0.8361, 0.0112], ["C", 0.5003, 0.3343, 0.0126], ["C", 0.6665, 0.6672, 0.0147], ["C", 0.8336, 0.9991, 0.0128], ["C", 0.666, 0.1663, 0.0141], ["C", 0.8336, 0.5018, 0.0143], ["C", 0.0004, 0.8337, 0.0127], ["C", 0.0019, 0.3334, 0.0144], ["Si", 0.1664, 0.6659, 0.0536], ["Si", 0.3331, 0.9992, 0.0529], ["Si", 0.1665, 0.1666, 0.054], ["Si", 0.3338, 0.501, 0.0531], ["Si", 0.4999, 0.8339, 0.0528], ["Si", 0.5001, 0.3338, 0.0535], ["Si", 0.6664, 0.6666, 0.0541], ["Si", 0.8333, 0.9995, 0.0536], ["Si", 0.6657, 0.1658, 0.054], ["Si", 0.8333, 0.5005, 0.0542], ["Si", 0.0003, 0.8335, 0.0534], ["Si", 0.0008, 0.3334, 0.0542], ["C", 0.1667, 0.5, 0.0669], ["C", 0.3333, 0.8333, 0.0669], ["C", 0.1667, 1.0, 0.0669], ["C", 0.3333, 0.3333, 0.0669], ["C", 0.5, 0.6667, 0.0669], ["C", 0.5, 0.1667, 0.0669], ["C", 0.6667, 0.5, 0.0669], ["C", 0.8333, 0.8333, 0.0669], ["C", 0.6667, 1.0, 0.0669], ["C", 0.8333, 0.3333, 0.0669], ["C", 0.0, 0.6667, 0.0669], ["C", 0.0, 0.1667, 0.0669], ["Si", 0.1667, 0.5, 0.1072], ["Si", 0.3333, 0.8333, 0.1072], ["Si", 0.1667, 1.0, 0.1072], ["Si", 0.3333, 0.3333, 0.1072], ["Si", 0.5, 0.6667, 0.1072], ["Si", 0.5, 0.1667, 0.1072], ["Si", 0.6667, 0.5, 0.1072], ["Si", 0.8333, 0.8333, 0.1072], ["Si", 0.6667, 1.0, 0.1072], ["Si", 0.8333, 0.3333, 0.1072], ["Si", 0.0, 0.6667, 0.1072], ["Si", 0.0, 0.1667, 0.1072], ["C", 0.1667, 0.6667, 0.1207], ["C", 0.3333, 0.0, 0.1207], ["C", 0.1667, 0.1667, 0.1207], ["C", 0.3333, 0.5, 0.1207], ["C", 0.5, 0.8333, 0.1207], ["C", 0.5, 0.3333, 0.1207], ["C", 0.6667, 0.6667, 0.1207], ["C", 0.8333, 0.0, 0.1207], ["C", 0.6667, 0.1667, 0.1207], ["C", 0.8333, 0.5, 0.1207], ["C", 0.0, 0.8333, 0.1207], ["C", 0.0, 0.3333, 0.1207], ["Si", 0.1667, 0.6667, 0.1609], ["Si", 0.3333, 0.0, 0.1609], ["Si", 0.1667, 0.1667, 0.1609], ["Si", 0.3333, 0.5, 0.1609], ["Si", 0.5, 0.8333, 0.1609], ["Si", 0.5, 0.3333, 0.1609], ["Si", 0.6667, 0.6667, 0.1609], ["Si", 0.8333, 0.0, 0.1609], ["Si", 0.6667, 0.1667, 0.1609], ["Si", 0.8333, 0.5, 0.1609], ["Si", 0.0, 0.8333, 0.1609], ["Si", 0.0, 0.3333, 0.1609], ["C", 1.0, 0.5, 0.1741], ["C", 0.1667, 0.8333, 0.1741], ["C", 0.0, 0.0, 0.1741], ["C", 0.1667, 0.3333, 0.1741], ["C", 0.3333, 0.6667, 0.1741], ["C", 0.3333, 0.1667, 0.1741], ["C", 0.5, 0.5, 0.1741], ["C", 0.6667, 0.8333, 0.1741], ["C", 0.5, 1.0, 0.1741], ["C", 0.6667, 0.3333, 0.1741], ["C", 0.8333, 0.6667, 0.1741], ["C", 0.8333, 0.1667, 0.1741], ["Si", 1.0, 0.5, 0.2145], ["Si", 0.1667, 0.8333, 0.2145], ["Si", 0.0, 0.0, 0.2145], ["Si", 0.1667, 0.3333, 0.2145], ["Si", 0.3333, 0.6667, 0.2145], ["Si", 0.3333, 0.1667, 0.2145], ["Si", 0.5, 0.5, 0.2145], ["Si", 0.6667, 0.8333, 0.2145], ["Si", 0.5, 1.0, 0.2145], ["Si", 0.6667, 0.3333, 0.2145], ["Si", 0.8333, 0.6667, 0.2145], ["Si", 0.8333, 0.1667, 0.2145], ["C", 0.1667, 0.6667, 0.2279], ["C", 0.3333, 0.0, 0.2279], ["C", 0.1667, 0.1667, 0.2279], ["C", 0.3333, 0.5, 0.2279], ["C", 0.5, 0.8333, 0.2279], ["C", 0.5, 0.3333, 0.2279], ["C", 0.6667, 0.6667, 0.2279], ["C", 0.8333, 0.0, 0.2279], ["C", 0.6667, 0.1667, 0.2279], ["C", 0.8333, 0.5, 0.2279], ["C", 0.0, 0.8333, 0.2279], ["C", 0.0, 0.3333, 0.2279], ["H", 0.1667, 0.6667, 0.2507], ["H", 0.3333, 0.0, 0.2507], ["H", 0.1667, 0.1667, 0.2507], ["H", 0.3333, 0.5, 0.2507], ["H", 0.5, 0.8333, 0.2507], ["H", 0.5, 0.3333, 0.2507], ["H", 0.6667, 0.6667, 0.2507], ["H", 0.8333, 0.0, 0.2507], ["H", 0.6667, 0.1667, 0.2507], ["H", 0.8333, 0.5, 0.2507], ["H", 0.0, 0.8333, 0.2507], ["H", 0.0, 0.3333, 0.2507], ["O", 0.1671, 0.3219, 0.9654], ["Ge", 0.7951, 0.6454, 0.8939], ["O", 0.8696, 0.0042, 0.7643], ["O", 0.609, 0.3996, 0.6724], ["O", 0.333, 0.1708, 0.6172], ["O", 0.3239, 0.3176, 0.6647], ["O", 0.7934, 0.18, 0.8636], ["O", 0.673, 0.8126, 0.9651], ["O", 0.77, 0.2648, 0.9229], ["O", 0.3558, 0.4665, 0.8297], ["O", 0.7939, 0.083, 0.7179], ["O", 0.9791, 0.6758, 0.8199], ["Si", 0.106, 0.4481, 0.896], ["Ge", 0.1421, 0.8215, 0.8881], ["O", 0.2721, 0.8188, 0.8062], ["O", 0.0226, 0.2727, 0.7501], ["O", 0.2752, 0.8498, 0.9139], ["O", 0.9737, 0.7204, 0.9052], ["Ge", 0.6729, 0.0697, 0.6912], ["Ge", 0.005, 0.3863, 0.8335], ["O", 0.6017, 0.0775, 0.8158], ["Ge", 0.6514, 0.3352, 0.7022], ["O", 0.6756, 0.3133, 0.6176], ["Si", 0.5631, 0.3756, 0.7667], ["O", 0.5078, 0.0218, 0.9622], ["O", 0.1433, 0.1044, 0.7446], ["Ge", 0.8674, 0.5312, 0.7974], ["Ge", 0.5879, 0.1045, 0.7788], ["Ge", 0.0032, 0.5672, 0.6937], ["O", 0.2708, 0.5031, 0.8865], ["O", 0.6557, 0.8279, 0.6201], ["O", 0.9707, 0.2343, 0.8144], ["Ge", 0.0488, 0.7243, 0.7476], ["O", 0.9957, 0.8359, 0.7645], ["O", 0.3035, 0.6772, 0.62], ["O", 0.1329, 0.9683, 0.875], ["O", 0.2924, 0.4207, 0.7178], ["O", 0.9731, 0.4725, 0.9663], ["O", 0.8542, 0.6993, 0.619], ["Si", 0.6937, 0.7606, 0.842], ["O", 0.8134, 0.6647, 0.9661], ["O", 0.5794, 0.1473, 0.7102], ["O", 0.1266, 0.0221, 0.6598], ["O", 0.5591, 0.2511, 0.8542], ["Ge", 0.4555, 0.5578, 0.7986], ["O", 0.124, 0.5235, 0.7098], ["O", 0.4846, 0.1823, 0.9122], ["O", 0.1848, 0.7506, 0.859], ["O", 0.0825, 0.6483, 0.6615], ["O", 0.6909, 0.4749, 0.7902], ["Ge", 0.1708, 0.1714, 0.951], ["Ge", 0.1413, 0.2501, 0.7271], ["O", 0.8363, 0.1865, 0.9673], ["Ge", 0.5752, 0.1045, 0.9291], ["O", 0.5084, 0.9304, 0.7659], ["O", 0.7649, 0.1957, 0.767], ["Ge", 0.6852, 0.2123, 0.8403], ["Ge", 0.2105, 0.7147, 0.9409], ["O", 0.6114, 0.4018, 0.7342], ["O", 0.0253, 0.4899, 0.618], ["O", 0.9982, 0.0062, 0.6149], ["Si", 0.1588, 0.5837, 0.6395], ["Si", 0.0187, 0.9973, 0.7675], ["O", 0.8395, 0.4111, 0.7012], ["Ge", 0.4972, 0.4558, 0.6555], ["O", 0.5287, 0.5276, 0.9646], ["Ge", 0.5564, 0.3259, 0.8873], ["O", 0.5188, 0.4896, 0.6192], ["Ge", 0.9762, 0.0809, 0.8267], ["Ge", 0.206, 0.1819, 0.6395], ["O", 0.6896, 0.3322, 0.9667], ["Ge", 0.9936, 0.8678, 0.6373], ["Si", 0.1432, 0.7031, 0.8262], ["O", 0.4466, 0.4263, 0.7754], ["O", 0.0089, 0.2819, 0.9077], ["O", 0.8177, 0.1644, 0.6162], ["O", 0.1325, 0.5477, 0.8179], ["O", 0.5485, 0.709, 0.8622], ["O", 0.8528, 0.8378, 0.6639], ["O", 0.6392, 0.0084, 0.9096], ["O", 0.5472, 0.6269, 0.6693], ["O", 0.5306, 0.029, 0.6186], ["O", 0.1434, 0.7965, 0.9645], ["Ge", 0.8243, 0.1368, 0.8989], ["O", 0.232, 0.7776, 0.7481], ["O", 0.3733, 0.6378, 0.78], ["Si", 0.8579, 0.1388, 0.749], ["O", 0.3218, 0.6774, 0.963], ["O", 0.194, 0.1738, 0.9148], ["O", 0.1375, 0.8412, 0.6191], ["O", 0.7125, 0.1893, 0.663], ["O", 0.8063, 0.9326, 0.8365], ["O", 0.0668, 0.04, 0.8012], ["Si", 0.6804, 0.1716, 0.6293], ["Si", 0.6753, 0.6708, 0.9523], ["O", 0.1105, 0.5616, 0.9193], ["O", 0.0159, 0.4483, 0.8681], ["O", 0.2119, 0.4974, 0.6607], ["O", 0.0174, 0.017, 0.9649], ["O", 0.6159, 0.9006, 0.6767], ["O", 0.1587, 0.2963, 0.6191], ["O", 0.631, 0.685, 0.8111], ["O", 0.7332, 0.4597, 0.8952], ["O", 0.9943, 0.7047, 0.7129], ["O", 0.9633, 0.556, 0.7664], ["Ge", 0.0679, 0.079, 0.8882], ["O", 0.0694, 0.2541, 0.693], ["Si", 0.8315, 0.327, 0.9547], ["Si", 0.1857, 0.4322, 0.6923], ["Ge", 0.343, 0.782, 0.7753], ["O", 0.3229, 0.1719, 0.9655], ["O", 0.6892, 0.6773, 0.9182], ["O", 0.7829, 0.6957, 0.8592], ["O", 0.5025, 0.2065, 0.7759], ["Ge", 0.4111, 0.5247, 0.8647], ["O", 0.4541, 0.4087, 0.8833], ["Ge", 0.6775, 0.7987, 0.6561], ["O", 0.0851, 0.1725, 0.8565], ["O", 0.8853, 0.0066, 0.8984], ["O", 0.8342, 0.379, 0.8229]]}, "definitions": "The barrier for holes is the channel's valence edge less the insulator's, and that for electrons is the insulator's conduction edge less the channel's. By our own rule, the glass's valence edge passes over one filled level for every 20 anions, which in oxides usually puts it 0.2 to 0.7 eV under the highest, and with nitrogen can put it further. Its conduction edge passes over up to as many empty levels that are spread over fewer than ten atoms.", "run_times": ["r²SCAN and HSE06 on the channel's crystal (8 atoms): 8 s on 16 vCPUs (Intel Xeon).", "melt, quench and vibrations of the glass with PET-MAD, 6 runs (111 atoms): 1,515 to 1,641 s each on 4 vCPUs (AMD EPYC).", "r²SCAN relaxation of the glass in the DFT code, 6 runs (111 atoms): 100 to 684 s each on 16 vCPUs (AMD EPYC).", "levels of the glass in the DFT code, once with HSE06 and twice with dielectric-dependent PBE0, 6 runs (111 atoms): 326 to 715 s each on 16 vCPUs (AMD EPYC, Intel Xeon).", "melt and quench of the insulator on the channel with PET-MAD, 10 runs (288 atoms): 1,111 to 2,542 s each on 16 vCPUs (AMD EPYC).", "r²SCAN relaxation of the stack in the DFT code, 10 runs (384 atoms): 179 to 761 s each on 16 vCPUs (AMD EPYC, Intel Xeon)."]}